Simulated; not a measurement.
{"formula": "Ca8RhIn2", "space_group": "C2/m", "property": "relaxed structure and formation energy", "method": {"name": "r²SCAN", "program": "dft", "known_error": "On alloys and other crystals with few anions or none in our tests, it missed measured formation enthalpies by 0.05 eV per atom and volumes by 1.5% on average. Its competing phases and elements may have used any of our builds. Put on one zero, their energies agreed within 0.13 meV per atom in nine of ten, but about one magnetic run in fifty ended in another state."}, "notes": ["A learned potential took the relaxation's first steps, and DFT finished it. No distortion of lower symmetry was looked for, except any that an order of spins or orbitals brings, so the crystal may be unstable against one.", "The hull is built from a list of measured and predicted phases of these elements, in the same method. Most of those were relaxed by a learned potential and then loosely by DFT, which in a few left the potential's cell as it was.", "In our tests the cohesive energies of 22 transition metals missed by 0.4 eV per atom on average, and a compound carries its elements' errors in proportion.", "The states at the Fermi level are averaged over about 0.1 eV.", "A label such as Ca1 counts that element's sites, in the structure's order.", "The formation energy is relative to fcc Ca, fcc Rh and tetragonal In.", "Our list of phases has no other structure of this formula, so none was compared."], "values": {"formation_energy_eV_per_atom": -0.347, "energy_above_hull_meV_per_atom": 42, "cohesive_energy_eV_per_atom": 2.79, "band_gap_eV": 0.0, "states_at_fermi_level_per_eV_per_atom": 0.82, "unenhanced_sommerfeld_coefficient_mJ_per_K2_per_mol_of_atoms": 1.94, "density_g_per_cm3": 3.15, "volume_Å3_per_atom": 31.28, "magnetic_order": "none", "dimensions_of_bonding": 3, "is_polar": false, "nearest_neighbours_Å": {"Ca–Rh": 2.89, "Ca–In": 3.22}, "neighbours": {"Ca1": "1 Rh at 2.89 Å, 7 Ca at 3.47 to 3.82 Å and 2 In at 3.47 Å", "Ca2": "1 Rh at 2.91 Å, 3 In (1 at 3.34 and 2 at 3.41 Å) and 6 Ca at 3.55 to 3.64 Å", "Ca3": "3 In (1 at 3.22 and 2 at 3.45 Å) and 10 Ca at 3.58 to 4.06 Å", "Ca4": "2 Rh at 3.21 Å, 1 In at 3.23 Å and 8 Ca (5 at 3.34 to 3.55 and 3 at 4.02 to 4.03 Å)", "Rh": "8 Ca (2 at 2.89, 2 at 2.91 and 4 at 3.21 Å) [distorted cube]", "In": "9 Ca at 3.22 to 3.47 Å"}, "lowest_mixture_of_other_formulas": [{"formula": "Ca8In3", "space_group": "P-1", "share_of_atoms": 0.667, "formation_energy_eV_per_atom": -0.423, "structure_is_from": "the Materials Project"}, {"formula": "Ca5Rh2", "space_group": "C2/c", "share_of_atoms": 0.212, "formation_energy_eV_per_atom": -0.333, "structure_is_from": "Alexandria"}, {"formula": "Ca3Rh", "space_group": "Pnma", "share_of_atoms": 0.121, "formation_energy_eV_per_atom": -0.305, "structure_is_by_analogy": true}], "energy_above_that_mixture_meV_per_atom": 42}, "structure": {"cell": {"a": 18.497, "b": 5.479, "c": 7.226, "beta": 109.99}, "sites": [["Ca", "4i", 0.0953, 0, 0.4111], ["Ca", "4i", 0.1486, 0, 0.9453], ["Ca", "4i", 0.2937, 0, 0.717], ["Ca", "4i", 0.4804, 0, 0.209], ["Rh", "2a", 0, 0, 0], ["In", "4i", 0.3214, 0, 0.3001]], "relaxed_in": "r²SCAN", "before_relaxation": {"source": "a calculated one from the Alexandria database", "space_group": "C2/m", "cell": {"a": 18.545, "b": 5.514, "c": 7.206, "beta": 109.66}, "sites": [["Ca", "4i", 0.0951, 0, 0.4131], ["Ca", "4i", 0.1479, 0, 0.9459], ["Ca", "4i", 0.2945, 0, 0.7183], ["Ca", "4i", 0.4807, 0, 0.2105], ["Rh", "2a", 0, 0, 0], ["In", "4i", 0.3203, 0, 0.2961]]}}, "notes_on_the_results": {"notes": ["The relaxation ended with a net 0.09 μB in its cell of 11 atoms, which counts as only a trace, so the final run had no spin."]}, "run_times": {"relaxation_and_ground_state": ["The learned potential PET-MAD, first guess at the structure, which DFT may not use (11 atoms): 10 s on 4 vCPUs (Intel Xeon).", "r²SCAN single point, 2 runs (11 atoms): 17 s (120 k-points, light settings) and 33 s (36 k-points, spin-polarised) on 4 vCPUs (AMD EPYC).", "r²SCAN single point, 2 runs (11 atoms): 12 s (120 k-points, spin-polarised, light settings) and 21 s (315 k-points) on 16 vCPUs (AMD EPYC).", "r²SCAN relaxation, 2 runs (11 atoms, 135 k-points, spin-polarised, 5 steps): 50 to 51 s each on 16 vCPUs (AMD EPYC).", "r²SCAN single point with band energies (11 atoms, 144 k-points, bands at 204 k-points): 16 s on 16 vCPUs (AMD EPYC).", "Together these used 44 vCPU-minutes."]}}